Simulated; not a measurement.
{"formula": "Li2BaMnV2O8", "space_group": "P-3", "property": "electric field gradients and quadrupole couplings", "method": {"name": "r²SCAN+U (U = 1.7 eV on Mn and 1 eV on V)", "program": "dft", "known_error": "In our tests on 74 crystals, none a known magnet or with a U, 83 quadrupole couplings lay typically 10% from the measured ones, but small ones can be far off, and in four salts with nearly degenerate d orbitals Fe's Mössbauer splittings were mostly 1.6 to 3 times too large."}, "notes": ["The gradients are for atoms at rest. Vzz is the tensor's principal value of largest size. A coupling is the size of eQVzz/h, for the isotope's tabulated quadrupole moment Q (Stone, IAEA, INDC(NDS)-0833, 2021). A site's number counts its element's sites in the structure's order.", "The gradients are those of the magnetic state, whose order, uneven filling of the orbitals or slight distortion can give a site a gradient or an asymmetry that the structure's symmetry forbids. Where it makes a site's atoms differ, the largest is given. An NQR line leaves out the hyperfine field of that order, which would split it.", "The remaining notes are on the crystal's structure and ground state.", "In our tests on oxides of divalent Mn or Ni, the gap in r²SCAN with a U was mostly too narrow, by up to 1.8 eV.", "r²SCAN+U can choose the wrong magnetic order, or give one to a crystal that really has none."], "caution": "The crystal's structure or ground state is in some doubt; see the notes after the results.", "structure": {"cell": {"a": 5.264, "c": 7.277}, "sites": [["Li", "2d", "1/3", "2/3", 0.261], ["Ba", "1a", 0, 0, 0], ["Mn", "1b", 0, 0, 0.5], ["V", "2d", "1/3", "2/3", 0.7528], ["O", "2d", "1/3", "2/3", 0.9855], ["O", "6g", 0.0353, 0.3397, 0.6847]], "relaxed_in": "r²SCAN+U (U = 1.7 eV on Mn and 1 eV on V)", "starting_structure": "a measured one from the Crystallography Open Database"}, "values": {"sites": {"Li": {"Vzz_1e21_V_per_m2": 0.063, "asymmetry": 0.0, "isotope": "7Li", "quadrupole_coupling_size_MHz": 0.061, "highest_NQR_line_MHz": 0.03}, "Ba": {"Vzz_1e21_V_per_m2": -8.21, "asymmetry": 0.0, "isotope": "137Ba", "quadrupole_coupling_size_MHz": 46.8, "highest_NQR_line_MHz": 23.4}, "Mn": {"Vzz_1e21_V_per_m2": -1.37, "asymmetry": 0.0, "isotope": "55Mn", "quadrupole_coupling_size_MHz": 10.9, "highest_NQR_line_MHz": 3.28}, "V": {"Vzz_1e21_V_per_m2": 1.74, "asymmetry": 0.0, "Vzz_axis": "along c (towards a neighbouring O)", "isotope": "51V", "quadrupole_coupling_size_MHz": 2.19, "highest_NQR_line_MHz": 0.47}, "O1": {"Vzz_1e21_V_per_m2": 1.37, "asymmetry": 0.0, "isotope": "17O", "quadrupole_coupling_size_MHz": 0.846, "highest_NQR_line_MHz": 0.254}, "O2": {"Vzz_1e21_V_per_m2": 2.4, "asymmetry": 0.32, "isotope": "17O", "quadrupole_coupling_size_MHz": 1.49, "highest_NQR_line_MHz": 0.437}}}, "ground_state": {"method": "r²SCAN+U", "program": "dft", "energy_above_hull_meV_per_atom": 0, "magnetic_order": "antiferromagnetic", "kind_of_order_is_decided_in_this_method": false}, "notes_on_the_results": {"notes": ["By Löwdin's projections, V's d orbitals hold 3.27 electrons, and dxy + dx²−y² − (dxz + dyz)/2 − dz² is 0.00, with z along the axis of Vzz. These counts move charge from anions to cations, so they compare only between sites with like neighbours, and to about 0.03 electron. A positive imbalance makes Vzz more positive, but uneven p orbitals, which aren't counted, often outweigh it.", "The remaining notes are on the crystal's structure and ground state.", "The magnetic order is undecided, since the lowest states are too close to rank with confidence.", "The gap depends on the order: in r²SCAN+U and on the same k-points, another state, with a net moment of 5.0 μB per formula unit, has a gap that is 0.14 eV narrower."]}, "run_times": {"this_property": ["r²SCAN+U single point with electric field gradients (28 atoms, 144 k-points, spin-polarised): 37 s on 16 vCPUs (AMD EPYC).", "r²SCAN+U single point (28 atoms, 144 k-points, spin-polarised): 64 s on 16 vCPUs (AMD EPYC).", "Together these used 27 vCPU-minutes."]}}